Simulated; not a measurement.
{"formula": "Li2SrZrCl8", "space_group": "P-1", "property": "refractive index and optical absorption", "method": {"name": "r²SCAN+rVV10 by independent particles, moved to HSE06's gap, without excitons, local fields, phonons or spin–orbit coupling", "program": "dft", "known_error": "In our tests on 54 crystals with direct gaps over 1.2 eV, it missed the refractive index measured below the gap by 3% on average, while Abbe numbers were about a quarter too high, and absorption near the edge was often only half the measured."}, "notes": ["The onsets rest on HSE06's gap, which is too narrow in such halides, and leave out excitons, which lower a real edge and so take back part of that error. In our tests on five, that gap lay from 1.5 eV under the measured edge of absorption to 0.3 above it.", "The remaining notes are on the crystal's structure and ground state.", "The gap of a halide in r²SCAN+rVV10 is typically 25 to 35% too narrow, by our tests."], "structure": {"cell": {"a": 6.272, "b": 6.487, "c": 8.269, "alpha": 70.07, "beta": 89.78, "gamma": 80.09}, "sites": [["Li", "2i", 0.4662, 0.3487, 0.1839], ["Sr", "1a", 0, 0, 0], ["Zr", "1b", 0, 0, 0.5], ["Cl", "2i", 0.1294, 0.2225, 0.655], ["Cl", "2i", 0.0982, 0.2611, 0.2158], ["Cl", "2i", 0.3586, 0.7651, 0.5388], ["Cl", "2i", 0.4191, 0.7335, 0.0595]], "relaxed_in": "r²SCAN+rVV10", "starting_structure": "a calculated one from the Alexandria database"}, "values": {"refractive_index_at_long_wavelengths": 1.75, "electronic_permittivity": 3.06, "refractive_index_at_589_nm": 1.78, "refractive_index_at_589_nm_by_polarisation": {"at 52° from b": 1.75, "at 29° from c": 1.79, "at 34° from a": 1.81}, "birefringence_at_long_wavelengths": 0.051, "birefringence_at_589_nm": 0.06, "abbe_number": 29, "onset_of_direct_absorption_at_1_per_μm_eV": 4.65, "onset_above_band_gap_eV": 0.24, "onset_of_direct_absorption_at_10_per_μm_eV": 5.0, "direct_absorption_at_589_nm_per_μm": 0, "efficiency_of_an_ideal_solar_cell_0.5_μm_thick_by_direct_absorption_percent": 0.0}, "ground_state": {"method": "r²SCAN+rVV10", "program": "dft", "energy_above_hull_meV_per_atom": 63, "magnetic_order": "none"}, "notes_on_the_results": {"notes": ["Every transition is moved up by 0.92 eV, which makes the least direct gap 4.54 eV, as in HSE06. The band gap in HSE06 is 4.41 eV, and without phonons nothing is absorbed between the two.", "The transition across r²SCAN+rVV10's least direct gap, at Γ, is weak: its Kane energy 2|p|²/m is 0.04 eV, as a mean over polarisations. No transition at that point up to 3.0 eV higher has a mean Kane energy of 1 eV.", "Some polarisation reaches 1 per μm at 4.60 eV, and at 4.84 eV all of them do, a spread of 0.25 eV. The first polarisation lies at 45° from b and the last at 50° from a, 70° apart.", "Up to 12 eV, the mean ε₂, smoothed by 0.1 eV, has peaks of 2.9 at 5.5 eV, 3.2 at 8.6 eV, 3.3 at 9.4 eV and 3.5 at 10.7 eV."]}, "run_times": {"this_property": ["HSE06 single point with band energies (12 atoms, 18 k-points, bands at 7 k-points): 11 s on 16 vCPUs (AMD EPYC).", "r²SCAN+rVV10 single point with independent-particle optics (12 atoms, 60 k-points, 109 bands, k·p interpolation between the k-points): 27 s on 16 vCPUs (Intel Xeon).", "r²SCAN+rVV10 single point with independent-particle optics (12 atoms, 60 k-points, 1 k-point for the optics, 39 empty bands): 17 s on 16 vCPUs (Intel Xeon).", "Together these used 15 vCPU-minutes."]}}